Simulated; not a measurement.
{"formula": "C2H3InO5", "space_group": "I-42d", "property": "relaxed structure and formation energy", "method": {"name": "r²SCAN+rVV10", "program": "dft", "known_error": "On molecular and organic crystals with hydrogen in our tests, none with a Hubbard U, it put 14 formation energies 0.1 eV per atom below their measured enthalpies, and made volumes 5% too small, on average. Its competing phases and elements may have used one too. Put on one zero, their energies agreed within 0.13 meV per atom in nine of ten, but about one magnetic run in fifty ended in another state."}, "notes": ["The hull is built from a list of measured and predicted phases of these elements, in the same method. Most of those were relaxed by a learned potential and then loosely by DFT, which in a few left the potential's cell as it was.", "The formation energy leaves out zero-point energy, which matters with so much hydrogen.", "An organic compound can lie far above the hull and still keep, since its bonds change only over high barriers.", "The groups are judged by their atoms' distances, and leave out bonds to metals.", "A label such as H1 counts that element's sites, in the structure's order.", "The formation energy is relative to fcc In, H₂ molecules, graphite and O₂ molecules.", "Our list of phases has no other structure of this formula, so none was compared.", "The gap in r²SCAN+rVV10 is typically 20 to 30% too narrow, by our tests."], "structure": {"cell": {"a": 12.297, "c": 6.15}, "sites": [["In", "8d", 0.1444, 0.25, 0.125], ["H", "8d", 0.8804, 0.25, 0.125], ["H", "16e", 0.0624, 0.1238, 0.6654], ["C", "16e", 0.0093, 0.6436, 0.4856], ["O", "8d", 0.8013, 0.25, 0.125], ["O", "16e", 0.0025, 0.1869, 0.9482], ["O", "16e", 0.1009, 0.6213, 0.5656]], "relaxed_in": "r²SCAN+rVV10", "before_relaxation": {"source": "a measured one from the Crystallography Open Database", "space_group": "I-42d", "cell": {"a": 12.42, "c": 6.084}, "sites": [["In", "8d", 0.1454, 0.25, 0.125], ["H", "8d", 0.8761, 0.25, 0.125], ["H", "16e", 0.0495, 0.126, 0.6848], ["C", "16e", 0.0107, 0.6454, 0.4832], ["O", "8d", 0.8012, 0.25, 0.125], ["O", "16e", 0.0042, 0.1915, 0.9426], ["O", "16e", 0.102, 0.6226, 0.5596]]}}, "values": {"formation_energy_eV_per_atom": -1.18, "energy_above_hull_meV_per_atom": 96, "cohesive_energy_eV_per_atom": 4.75, "band_gap_eV": 5.06, "gap_is_direct": false, "least_direct_gap_eV": 5.11, "density_g_per_cm3": 3.17, "volume_Å3_per_atom": 10.57, "magnetic_order": "none", "covalent_groups_of_non_metals_per_formula_unit": {"OH": 1, "CHO2": 2}, "dimensions_of_bonding": 3, "is_polar": false, "nearest_neighbours_Å": {"H–O": 0.97, "H–C": 1.1, "C–O": 1.26, "In–O": 2.11}, "neighbours": {"In": "6 O (2 at 2.11, 2 at 2.19 and 2 at 2.20 Å) [InO₆ octahedron, angles 75 to 104°]", "H1": "1 O at 0.97 Å, facing 2 O at 2.01 Å (O–H···O 138°)", "H2": "1 C at 1.10 Å", "C": "1 H at 1.10 Å and 2 O at 1.26 Å (O–C–O 123°)", "O1": "1 H at 0.97 Å and 2 In at 2.11 Å (In–O–In 145°)", "O2 and O3": "1 C at 1.26 Å and 1 In at 2.19 to 2.20 Å (C–O–In 121 to 133°)"}, "lowest_mixture_of_other_formulas": [{"formula": "In(OH)3", "space_group": "R-3", "share_of_atoms": 0.636, "formation_energy_eV_per_atom": -1.411, "structure_is_from": "the Materials Project"}, {"formula": "CO2", "space_group": "Pa-3", "share_of_atoms": 0.273, "formation_energy_eV_per_atom": -1.384, "structure_is_from": "the Materials Project"}, {"formula": "C", "share_of_atoms": 0.091}], "energy_above_that_mixture_meV_per_atom": 96}, "measured": ["Measured at 298 K: a = 12.420 Å and c = 6.084 Å (Su et al., Inorganic Chemistry, 2007; COD 4339457). The relaxed volume is 0.9% smaller. In the measured cell, the relaxed fractional coordinates put every atom but H within 0.07 Å of its measured place, and every H within 0.21 Å. A measured place of H is often rough, above all where it was found with X-rays, which hardly see H and put it too near the atom that it is bonded to.", "Measured: volume 10.66 Å³/atom (298 K, diffraction)."], "notes_on_the_results": {"notes": ["DFT reaches this structure both by itself and after a learned potential has taken the relaxation's first steps. No distortion of lower symmetry was looked for, except any that an order of spins or orbitals brings, so the crystal may be unstable against one.", "Through its 6 O, In shares corners with 2 In (In–O–In 145°). That count leaves out C.", "The relaxed crystal is itself among the listed phases, one from the Materials Project, and the Materials Project or the COD lists a sample in its space group.", "No moments survive from a start with parallel spins.", "The band gap is indirect, from a point near k = (1, 0, 0.25) to Γ. The least direct gap lies at Γ. Here k is in the reciprocal axes of the conventional cell."]}, "run_times": {"relaxation_and_ground_state": ["The learned potential PET-MAD, first guess at the structure, which DFT may not use (44 atoms): 17 s on 4 vCPUs (Intel Xeon).", "r²SCAN+rVV10 single point, 3 runs (44 atoms): from 14 s (81 k-points) to 15 s (24 k-points, spin-polarised) on 16 vCPUs (AMD EPYC), summing to 44 s.", "r²SCAN+rVV10 relaxation, 2 runs (44 atoms, 24 k-points): 18 s (7 steps) and 22 s (8 steps) on 16 vCPUs (AMD EPYC).", "r²SCAN+rVV10 single point with band energies, 2 runs (44 atoms, 24 k-points): 15 s (bands at 9 k-points) and 27 s (bands at 35 k-points) on 16 vCPUs (AMD EPYC).", "Together these used 35 vCPU-minutes."]}}